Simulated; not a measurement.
{"formula": "CsKU2O7", "space_group": "P4/mmm", "property": "refractive index and optical absorption", "method": {"name": "r²SCAN with spin–orbit coupling, by independent particles, with the shift that would give HSE06's gap without the coupling, and without excitons, local fields or phonons", "program": "dft", "known_error": "In our tests it missed 15 measured gaps of compounds of Tl, Pb or Bi by 0.4 eV on average, mostly too low, and eight refractive indices were 4% too high."}, "notes": ["Each transition is smeared by 0.1 eV, which limits how well an onset is placed.", "The remaining notes are on the crystal's structure and ground state.", "Where empty 5f levels set the gap, that in r²SCAN can be far narrower than a hybrid functional's, and we haven't tested it against measurement.", "With spin–orbit coupling a gap in r²SCAN is usually too narrow, so it needn't be nearer the real one than the gap without."], "caution": "Some of these results are doubtful; see the notes after them.", "structure": {"cell": {"a": 4.259, "c": 10.942}, "sites": [["Cs", "1a", 0, 0, 0], ["K", "1b", 0, 0, 0.5], ["U", "2h", 0.5, 0.5, 0.3056], ["O", "1d", 0.5, 0.5, 0.5], ["O", "2h", 0.5, 0.5, 0.1343], ["O", "4i", 0, 0.5, 0.3174]], "relaxed_in": "r²SCAN", "starting_structure": "a calculated one from the Alexandria database"}, "values": {"refractive_index_at_long_wavelengths": 1.99, "electronic_permittivity": 3.94, "refractive_index_at_589_nm": 2.05, "refractive_index_at_589_nm_by_polarisation": {"across c": 2.06, "along c": 2.03}, "birefringence_at_long_wavelengths": 0.008, "birefringence_at_589_nm": 0.027, "abbe_number": 21, "onset_of_direct_absorption_at_1_per_μm_eV": 3.63, "onset_above_band_gap_eV": 0.7, "onset_of_direct_absorption_at_10_per_μm_eV": 4.15, "direct_absorption_at_589_nm_per_μm": 0, "efficiency_of_an_ideal_solar_cell_0.5_μm_thick_by_direct_absorption_percent": 0.9}, "ground_state": {"method": "r²SCAN", "program": "dft", "energy_above_hull_meV_per_atom": 34, "magnetic_order": "none"}, "notes_on_the_results": {"notes": ["Every transition is moved up by 1.69 eV, which without the coupling would make the least direct gap 3.64 eV, as in HSE06. The coupling narrows r²SCAN's least direct gap by 0.41 eV, to 1.55 eV, which the shift makes 3.23 eV. It narrows r²SCAN's band gap by 0.56 eV, and the same change turns the 3.48 eV in HSE06 into 2.93 eV.", "Direct absorption that is under 1 per μm, but can still matter in a thick piece, begins at the least direct gap of 3.23 eV.", "Some polarisation reaches 1 per μm at 3.57 eV, and at 3.87 eV all of them do, a spread of 0.30 eV. By axis, it is first reached at 3.57 eV across c and 3.87 eV along c.", "Up to 10 eV, the mean ε₂, smoothed by 0.1 eV, has peaks of 3.6 at 5.1 eV, 4.4 at 6.4 eV, 3.6 at 7.6 eV and 3.4 at 9.1 eV.", "Sunlight (AM1.5G) offers 2.3 mA/cm² above the band gap of 2.93 eV, of which a film 500 nm thick on a mirror, with no reflection at its front, absorbs 0.4 by direct transitions. With only the radiative loss of a perfect absorber with that gap, a film's efficiency would be 0.9%. With so indirect a gap a real film also absorbs with a phonon's help, as silicon does, and could be far more efficient. That is as uncertain as the absorption near the edge.", "Without the coupling, by the same functional and shift, absorption would reach 1 per μm at 4.30 eV, which is 0.82 eV above its band gap of 3.48 eV; the spread between polarisations would be 0.23 eV; the index at 589 nm would be 2.05; the Abbe number would be 21.9; a film's efficiency would be 0.0%.", "With an empty 5f shell, the real absorption can begin far under HSE06's gap. UO₃'s begins about 1 eV under it (Wei et al., Chem. Sci. 16, 6744, 2025), and uranyl salts absorb from 2.5 eV (Skrodzki et al., Sci. Rep. 8, 11629, 2018), though our HSE06 gives UO₂F₂ a gap of 5.0 eV. The shift exceeds the unshifted direct gap with the coupling, so the strength of the absorption near the edge is uncertain. r²SCAN misplaces the f levels of uranium, so the transitions from or to them are unreliable.", "HSE06's own gap with the coupling is 2.78 eV, where this spectrum takes 2.93."]}, "run_times": {"this_property": ["r²SCAN single point (11 atoms, 64 k-points): 14 s on 4 vCPUs (Intel Xeon).", "HSE06 single point (11 atoms, 64 k-points): 27 s on 16 vCPUs (Intel Xeon).", "r²SCAN+SOC single point with band energies (11 atoms, 64 k-points, with a search for the band edges over many further k-points): 11 s on 16 vCPUs (Intel Xeon).", "r²SCAN+SOC single point with independent-particle optics (11 atoms, 72 k-points, 9,000-point k-mesh for the optics, 128 empty bands): 39 min on 32 vCPUs (Intel Xeon).", "r²SCAN single point with independent-particle optics (11 atoms, 72 k-points, 9,000-point k-mesh for the optics, 108 bands): 68 s on 16 vCPUs (Intel Xeon).", "r²SCAN single point with independent-particle optics (11 atoms, 100 k-points, 50-point k-mesh for the optics, 108 bands, k·p interpolation between the k-points): 87 s on 4 vCPUs (Intel Xeon).", "Together these used 21 vCPU-hours."]}}